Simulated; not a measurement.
{"formula": "Na2RuCl6", "space_group": "P2_1/c", "property": "altermagnetism and spin splitting", "method": {"name": "r²SCAN", "program": "dft", "known_error": "Its classing of a given order agreed with a second analysis for all 137 antiferromagnets in our tests, so it is as sure as the calculated order and structure."}, "notes": ["These values belong to the calculated collinear order, which may well not be the real one, and another order would have others.", "The remaining notes are on the crystal's structure and ground state.", "r²SCAN can choose the wrong magnetic order, or give one to a crystal that really has none."], "caution": "Some of these results are doubtful; see the notes after them.", "structure": {"cell": {"a": 6.547, "b": 6.86, "c": 11.172, "beta": 122.4}, "sites": [["Na", "4e", 0.3054, 0.1004, 0.7717], ["Ru", "2a", 0, 0, 0], ["Cl", "4e", 0.1081, 0.0268, 0.2361], ["Cl", "4e", 0.2205, 0.713, 0.0552], ["Cl", "4e", 0.3461, 0.1828, 0.0566]], "relaxed_in": "r²SCAN", "starting_structure": "a calculated one from the Alexandria database"}, "values": {"is_altermagnet": false, "largest_spin_moment_within_a_sphere_μB": 1.34, "best_other_order_less_best_altermagnet_meV_per_magnetic_atom": -0.9}, "ground_state": {"method": "r²SCAN", "program": "dft", "energy_above_hull_meV_per_atom": 0, "magnetic_order": "antiferromagnetic", "kind_of_order_is_decided_in_this_method": false}, "notes_on_the_results": {"notes": ["In the calculated order, spins are opposed in 1/3 of the Ru–Ru pairs at 6.55 Å and in half at 6.83 Å. The real crystal's pattern can be another.", "It isn't an altermagnet, since a translation takes one spin's atoms to the other's, which makes the two spins' bands the same at every k-point. Of the orders that were searched, the best altermagnet lies within 1 meV per Ru of it, which is too close to rank.", "The remaining notes are on the crystal's structure and ground state.", "The magnetic order is undecided, since the lowest states are too close to rank with confidence.", "The gap depends on the order: in r²SCAN and on the same k-points, another state, with a net moment of 2.0 μB per formula unit, has a gap that is 0.11 eV narrower.", "Without a U, the gap in r²SCAN of a compound with moments on an open d shell can be several times too narrow.", "The ground state leaves out spin–orbit coupling, which is strong on Ru, and can change or remove the moments, and with them the order and any gap."]}}